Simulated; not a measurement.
{"formula": "KCeSiS4", "space_group": "P2_1", "property": "lattice thermal conductivity", "of": {"temperature_K": 300}, "method": {"name": "the phonons' Boltzmann equation with three-phonon, four-phonon and isotope scattering but none by spins, and wave-like tunnelling between branches, on forces from r²SCAN+rVV10", "program": "The DFT code, phono3py 4.13 and FourPhonon 1.3, with our own scripts for the force constants", "known_error": "In our test of r²SCAN near 300 K on 44 crystals that are bonded in three dimensions, it lay typically 13% above single crystals' measured values and 50% above polycrystals', and one in ten was off by a factor of 2. None of those was a metal or a magnet, or held hydrogen."}, "notes": ["The crystal is taken as perfectly ordered, and any mixing of its elements on one kind of site, as in a solid solution, would usually lower the conductivity, and greatly if their masses differ widely.", "The conductivity is a mean over directions, for the perfect lattice as it is at 0 K, whether or not that survives to this temperature.", "The force constants were fitted to the forces in 142 randomly displaced supercells, with Born charges found by perturbation theory with PBEsol+U, on the crystal as relaxed in that, with a U of 4 eV on Ce.", "The forces are those of the ferromagnetic state that was calculated, at 0 K. Heat that the spins carry is left out, and so is their scattering of phonons. That scattering would lower the lattice's part, above all where the spins are disordered. In our test at 300 K, MnF₂, MnO and MnTe, and NiO and Fe₂O₃ with a U, came out at 0.7 to 1.4 times their measured conductivities, but Cr₂O₃ at 3.4 times.", "The strongest bonds set the cubic forces' share, which says little of a loosely held atom.", "The carriers' medians are weighted by the heat that each mode carries, and that of the free path needn't be the product of the other two. These medians follow whichever modes still carry the heat, so more scattering can raise them.", "Branches are counted from the lowest at each wavevector.", "The phonons' mesh has 567 wavevectors, and a listed mode's share of the heat is that of all its equivalent wavevectors together. The modes nearest Γ also stand for the longer waves that the mesh misses, so their shares, and those of the lowest frequencies, depend on the mesh.", "Tunnelling between branches is in the conductivity, and is left out of the shares of the heat and of the medians.", "An element's sites are numbered in the order in which the structure lists them.", "The heat capacity and the diffusivity too are the vibrations' alone.", "Wavevectors q are in the reciprocal axes of the conventional cell.", "The remaining notes are on the crystal's structure and ground state.", "r²SCAN leaves the 4f electron of trivalent Ce at the Fermi level, which can make an insulator a metal. A partly filled 4f shell has several states in r²SCAN, and a calculation can end in one that is up to 0.1 eV per atom above the lowest.", "r²SCAN+rVV10 can choose the wrong magnetic order, or give one to a crystal that really has none."], "caution": "Some of these results are doubtful; see the notes after them.", "structure": {"cell": {"a": 6.536, "b": 6.608, "c": 8.562, "beta": 107.62}, "sites": [["K", "2a", 0.2253, 0, 0.4328], ["Ce", "2a", 0.2663, 0.0172, 0.9456], ["Si", "2a", 0.2876, 0.4887, 0.1874], ["S", "2a", 0.0935, 0.4893, 0.3429], ["S", "2a", 0.1003, 0.4556, 0.9366], ["S", "2a", 0.4829, 0.7516, 0.2205], ["S", "2a", 0.4852, 0.7495, 0.7659]], "relaxed_in": "r²SCAN+rVV10", "starting_structure": "a calculated one from the Materials Project"}, "values": {"conductivity_W_per_m_K": 0.87, "conductivity_by_axis_W_per_m_K": {"a": 0.93, "b": 1.1, "c": 0.66}, "principal_conductivities_W_per_m_K": [0.6, 0.93, 1.1], "isotopically_pure_conductivity_W_per_m_K": 0.89, "conductivity_in_100_nm_grains_W_per_m_K": 0.72, "conductivity_by_axis_within_one_100_nm_grain_W_per_m_K": {"a": 0.76, "b": 0.93, "c": 0.51}, "frequency_below_which_heat_is_carried_in_100_nm_grains_cm-1": {"50%": 38, "90%": 183}, "percent_of_heat_by_the_lowest_three_branches_in_100_nm_grains": 74, "lattice_thermal_diffusivity_mm2_per_s": 0.6, "isochoric_heat_capacity_MJ_per_m3_K": 1.46, "heat_carriers": {"median_free_path_nm": 15, "median_speed_km_per_s": 2.0, "median_lifetime_ps": 6.3, "percent_of_heat_capacity_that_carries_half_the_heat": 0.69}, "frequency_below_which_heat_is_carried_cm-1": {"50%": 32, "90%": 169}, "percent_of_heat_by_frequency_cm-1": {"0 to 50": 74, "50 to 100": 11, "100 to 150": 3, "150 to 200": 5, "200 to 250": 1, "250 to 300": 2, "over 300": 3}, "percent_of_heat_by_branch": {"1": 27, "2": 27, "3": 25, "4": 2, "5": 1, "6": 1, "7 to 42": 17}, "modes_that_carry_the_most_heat": [{"branch": 3, "at": "q = (1/9, 0, 0)", "equivalent_wavevectors": 2, "frequency_cm-1": 24, "speed_km_per_s": 4.3, "lifetime_ps": 21, "percent_of_heat": 4.1}, {"branch": 3, "at": "q = (0, 1/9, 0)", "equivalent_wavevectors": 2, "frequency_cm-1": 23, "speed_km_per_s": 3.9, "lifetime_ps": 20, "percent_of_heat": 3.0}, {"branch": 3, "at": "q = (0, 0, 1/7)", "equivalent_wavevectors": 2, "frequency_cm-1": 21, "speed_km_per_s": 3.4, "lifetime_ps": 22, "percent_of_heat": 2.6}, {"branch": 1, "at": "q = (1/9, 1/9, 0)", "equivalent_wavevectors": 4, "frequency_cm-1": 17, "speed_km_per_s": 2.2, "lifetime_ps": 25, "percent_of_heat": 2.1}, {"branch": 2, "at": "q = (0, 0, 1/7)", "equivalent_wavevectors": 2, "frequency_cm-1": 14, "speed_km_per_s": 2.5, "lifetime_ps": 31, "percent_of_heat": 2.0}, {"branch": 2, "at": "q = (0, 1/9, 1/7)", "equivalent_wavevectors": 4, "frequency_cm-1": 19, "speed_km_per_s": 2.2, "lifetime_ps": 22, "percent_of_heat": 1.8}, {"branch": 2, "at": "q = (1/9, 1/9, 0)", "equivalent_wavevectors": 4, "frequency_cm-1": 21, "speed_km_per_s": 2.6, "lifetime_ps": 16, "percent_of_heat": 1.8}, {"branch": 2, "at": "q = (1/9, 0, 0)", "equivalent_wavevectors": 2, "frequency_cm-1": 14, "speed_km_per_s": 2.8, "lifetime_ps": 22, "percent_of_heat": 1.7}], "heat_capacity_weighted_anharmonic_linewidth_percent_of_frequency": 3.4, "cubic_forces_at_classical_thermal_displacements_percent_of_harmonic": 18, "four_phonon_percent_of_heat_carrying_phonons_scattering": 9, "tunnelling_percent_of_conductivity": 14}, "ground_state": {"method": "r²SCAN+rVV10", "program": "dft", "energy_above_hull_meV_per_atom": 0, "magnetic_order": "ferromagnetic", "kind_of_order_is_decided_in_this_method": false}, "notes_on_the_results": {"notes": ["The direction of the lowest principal value lies 8° from the normal to a and b.", "The conductivity would be 9% higher without four-phonon scattering, and 1% lower in the relaxation-time approximation.", "Our own correction for the longest sound waves, which phono3py's mesh samples poorly, gives 13% of the conductivity.", "The grains' walls are taken to scatter every phonon. The conductivity in grains includes 0.13 W/(m K) of tunnelling, which was calculated again with the walls' scattering added to the modes' widths. The values by axis within one grain include tunnelling.", "Tunnelling isn't calculated again for the mean values without four-phonon scattering and with one isotope of each element, but is held at 0.13 W/(m K).", "By the fitted force constants, the lowest optical mode at Γ is 73 cm⁻¹, moving the atoms mostly along b, with 43% of its kinetic energy on Ce, 34% on S (15% on S2) and 21% on K; and the lowest mode of the waves that double the cell, at q = (0, 0, 1/2), is 28 cm⁻¹, moving the atoms mostly along b, with 52% of its kinetic energy on Ce and 37% on S (11% on S2). Under 40 cm⁻¹ the fit can be off by tens of cm⁻¹, and can hide a weak instability. A mode can be low because its atoms are heavy, so these shares needn't show which atom is held most loosely.", "The fitted force constants give no imaginary phonon.", "Its stability wasn't tested further by a spectrum from frozen waves.", "The remaining notes are on the crystal's structure and ground state.", "The magnetic order is undecided, since the lowest states are too close to rank with confidence.", "The gap depends on the order: in r²SCAN+rVV10 and on the same k-points, another state, with opposed spins and no net moment, has a gap that is 0.06 eV wider.", "Beside the open 4f shell of trivalent Ce, the gap in r²SCAN+rVV10 usually opens at the 4f levels, and one of this size was typically a third of HSE06's in our tests."]}, "run_times": {"this_property": ["Drawing of randomly displaced supercells: 2 s on 4 vCPUs (AMD EPYC).", "r²SCAN+rVV10 single point, 146 runs (spin-polarised): from 33 s (42 atoms, 6 k-points) to 7.3 min (70 atoms, 6 k-points) on 16 vCPUs (AMD EPYC), summing to 3.3 h.", "PBEsol+U single point, 4 runs (14 atoms, spin-polarised): from 24 s (18 k-points, light settings) to 3.9 min (24 k-points) on 4 vCPUs (AMD EPYC), summing to 5.5 min.", "PBEsol+U single point (14 atoms, 120 k-points, spin-polarised): 1.9 min on 16 vCPUs (AMD EPYC).", "PBEsol+U search for the lowest filling of the orbitals, 2 runs (14 atoms, 12 k-points, spin-polarised, light settings): 1.8 to 2.5 min each on 4 vCPUs (AMD EPYC).", "PBEsol+U relaxation (14 atoms, 24 k-points, spin-polarised, 7 steps): 94 s on 16 vCPUs (AMD EPYC).", "PBEsol+U single point with band energies, 2 runs (14 atoms, 120 k-points, spin-polarised): 44 s (bands at 21 k-points) and 53 s (bands at 76 k-points) on 16 vCPUs (AMD EPYC).", "PBEsol+U DFPT permittivity and Born charges with their ground state (14 atoms, 48 k-points, 192-point k-mesh for the field's response in a reduced basis, 480-point k-mesh for the sum of the electric susceptibility, spin-polarised): 5.4 min on 16 vCPUs (AMD EPYC).", "phono3py and FourPhonon, phonon Boltzmann transport with three-phonon scattering and randomly sampled four-phonon processes, after a fit of force constants to given forces (14 atoms, 567 three-phonon q-points): 11 min on 16 vCPUs (Intel Xeon).", "Together these used 59 vCPU-hours."]}}